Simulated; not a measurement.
{"formula": "Ti3Ru4Zn", "space_group": "R-3m", "property": "optical response and colour of a metal", "method": {"name": "r²SCAN", "program": "dft", "known_error": "In our tests on 21 metals, its reflectance near 633 nm missed the measured one by 4 percentage points in the median, but by 19 to 28 in copper, TiN and AuAl₂, and in an earlier test by 38 in VN."}, "notes": ["The spectrum is that of independent particles, without local fields or spin–orbit coupling. The free electrons' damping isn't calculated, but taken as 0.1 eV. The transitions between bands are smeared by 0.1 eV, and their lifetimes, which would smooth peaks and dips, are left out.", "A reflectance is a flat surface's at normal incidence, and the colour is that of its mirror reflection in daylight. They and ε are means over polarisations. The film is free-standing and has that mean ε, and the sunlight is AM1.5G. The sphere is far smaller than the wavelength, and a value for a range is a mean over photon energy.", "The lowest plasmon is taken as the first energy at which ε₁ rises through zero with an ε₂ under 2, or under 5 if that zero is sharp. The strongest peak of energy loss can lie far higher. Over 8 eV ε₁ often grazes zero, so the plasmon can be many eV wide, and another zero could have counted. Its energy hasn't been tested against measurement."], "structure": {"cell": {"a": 4.319, "c": 20.926}, "sites": [["Ti", "3a", 0, 0, 0], ["Ti", "6c", 0, 0, 0.2447], ["Ru", "6c", 0, 0, 0.1216], ["Ru", "6c", 0, 0, 0.3742], ["Zn", "3b", 0, 0, 0.5]], "relaxed_in": "r²SCAN", "starting_structure": "a guess, made by putting other elements into another crystal's structure, and relaxing or resizing it with learned potentials"}, "values": {"unscreened_plasma_energy_of_free_electrons_eV": 4.26, "least_unscreened_plasma_energy_over_polarisations_eV": 4.19, "polarisation_of_plasmon_and_onset": "none, as they are those of the mean ε", "lowest_plasmon_eV": 11.03, "interband_onset_eV": null, "reflectance_percent": {"450 nm": 60, "550 nm": 57, "633 nm": 57, "650 nm": 56}, "permittivity_at_633_nm": {"ε1": 23, "ε2": 33}, "interband_ε2": {"0.5 eV": 94, "0.75 eV": 34, "1 eV": 21, "1.25 eV": 18, "1.5 eV": 19, "2 eV": 34, "3 eV": 29, "5 eV": 12}, "colour_CIELAB": {"L*": 81, "a*": 0, "b*": -2, "C*": 2}, "sunlight_absorbed_by_an_opaque_piece_percent": 43, "daylight_through_a_10_nm_film_percent": 12, "width_of_hyperbolic_range_eV": 0.0, "absorption_of_a_small_sphere_in_water_um2_per_um3": {"400 to 700 nm": 6.8, "700 to 1350 nm": 4.5}, "mean_interband_ε2_from_800_to_2500_nm": 32}, "ground_state": {"method": "r²SCAN", "program": "dft", "energy_above_hull_meV_per_atom": 4, "magnetic_order": "none"}, "notes_on_the_results": {"notes": ["The free electrons' plasma energy is 4.26 eV (4.3 across c and 4.2 along c). The mean ε₁ first rises through zero at 1.06 eV, but with an ε₂ of 21 that is too damped to count as a plasmon. The lowest zero that is sharp, or has little loss, is the plasmon at 11.03 eV.", "Up to 8 eV, the mean ε₂ of the transitions between bands has local peaks of 96 at 0.4 eV and 34 at 2.6 eV. It is already over 1 at 0.3 eV, the lowest energy that is looked at, so no onset is given. A clear window, in which it stays under 1 just above the plasmon, is looked for only where the plasmon lies under 5 eV.", "Between 0.5 and 5 eV, a small sphere of it in water absorbs with its most prominent peak at 1.11 eV, where its cross-section for each volume is 5.7 μm² per μm³ and ε is 1.5 + 16i for the polarisation that absorbs most. By 5 eV that cross-section has risen further, to 37. The sphere's plasmon needs ε₁ near −3.5 and a small ε₂.", "From 0.99 eV to 1.08 eV, ε₁ is negative for one polarisation and positive for another. But to count as hyperbolic it has to be larger in size than ε₂ in both, and no such range is 0.05 eV wide. Within that stretch it comes nearest at 1.06 eV, where ε is −1.4 + 17i across c and 2.3 + 30i along c."]}, "run_times": {"this_property": ["r²SCAN single point with independent-particle optics (8 atoms, 500 k-points, 128 bands, k·p interpolation between the k-points): 87 s on 4 vCPUs (AMD EPYC)."]}}